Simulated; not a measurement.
{"formula": "AlSb", "space_group": "F-43m", "property": "relaxed structure and ground state", "method": {"name": "SCAN", "program": "VASP 6.6.1", "in_general": "The crystal is relaxed with density functional theory in VASP, a plane-wave PAW code, using SCAN, a meta-GGA functional, with spin. DFT starts from a learned potential's guess (PET-MAD or PET-OMat) where that lies near the starting structure, and from the starting structure too where the guess goes far. A few collinear magnetic orders are tried wherever a moment survives, and the relaxation keeps the starting symmetry unless such an order lowers it. All this is at 0 K, for perfectly ordered crystals, without zero-point energy, spin–orbit coupling, a Hubbard U or long-range dispersion forces. VASP gives the energies, forces and stresses, and our own optimiser moves the atoms and the cell, with the stress corrected for the finite cutoff."}, "values": {"volume_Å3_per_atom": 29.31, "density_g_per_cm3": 4.21, "formation_energy_eV_per_atom": -0.214, "band_gap_eV": 1.39, "least_direct_gap_eV": 1.8, "magnetic_order": "none"}, "structure": {"cell": {"a": 6.166}, "sites": [["Al", "4a", 0, 0, 0], ["Sb", "4c", 0.25, 0.25, 0.25]], "relaxed_in": "SCAN", "starting_structure": "a measured one from the Crystallography Open Database", "before_relaxation": {"space_group": "F-43m", "cell": {"a": 6.126}, "sites": [["Al", "4a", 0, 0, 0], ["Sb", "4c", 0.25, 0.25, 0.25]]}}, "measured": ["Measured at an unlisted temperature: a = 6.135 Å (Wyckoff, Crystal Structures, volume 1, 1963; COD 9008832). The relaxed volume is 1.5% larger.", "The calculation began from the structure of COD 1010152 (Owen and Preston, Proceedings of the Physical Society of London, 1923, doi:10.1088/1478-7814/36/1/339)."], "notes_on_the_results": {"notes": ["Relaxed AlSb: space group F-43m, 2 atoms in the primitive cell, 29.31 Å³ per atom, 4.21 g/cm³", "Neighbours: Al has 4 Sb at 2.67 Å [tetrahedron]. Sb has 4 Al at 2.67 Å [tetrahedron].", "Formation energy: −0.214 eV per atom, from fcc Al (space group Fm-3m) and rhombohedral Sb (space group R-3m).", "Magnetism: no moments survive from a start with parallel spins.", "Band gap (SCAN): 1.39 eV, indirect, from Γ to a point near k = (0.92, 0, 0). The least direct gap is 1.80 eV, at Γ. Here k is in the reciprocal axes of the conventional cell."]}, "run_times": {"this_calculation": ["VASP, SCAN single point, 2 runs (2 atoms): 26 s (7×7×7 k-mesh) and 32 s (5×5×5 k-mesh, spin-polarised, light settings) on 4 vCPUs (Intel Xeon).", "The learned potential PET-OMat, finite-difference Hessian to precondition DFT's relaxation (2 atoms): 9 s on 4 vCPUs (AMD EPYC).", "VASP, SCAN relaxation (2 atoms, 5×5×5 k-mesh, 3 steps): 57 s on 4 vCPUs (Intel Xeon).", "VASP, SCAN single point with band energies (2 atoms, 6×6×6 k-mesh, bands at 66 k-points): 92 s on 4 vCPUs (Intel Xeon).", "Together these used 14 vCPU-minutes."]}}